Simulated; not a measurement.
{"formula": "Mg2PtGa2", "space_group": "C2/m", "property": "orbital make-up of the electronic states", "method": {"name": "r²SCAN, with Löwdin's projections of the states", "program": "our DFT code", "known_error": "In our tests on 61 crystals, our DFT code and VASP agreed within 0.05 eV on a centre and 1 point on a share nine times in ten, but another choice of orbitals often changes a share by 10 to 60% of itself, and typically moves a centre by 0.1 eV, or by 0.3 for an early metal's d and 0.7 for a metal's p."}, "notes": ["Our DFT code projects the states on free atoms' orbitals, made orthogonal by Löwdin's method, and our own script averages over energy, so counts and shares are approximate.", "A shell's centre is the mean energy of the middle 80% of its filled states, over all its element's atoms, and its marks are the means around their 10% and 90% points. Its count includes its share of the bonds, so a formally empty shell has one too.", "Energies are from the Fermi level, and states are counted down to −12 eV, or −17 for Ga 4s and Ga 4p. A shell may have gaps between its marks, so its centre is a mean and needn't be a level. Weight in a distant band can pull a mark far out, and the centre too.", "Densities of states are of both spins, and are converged to about 5%, except beside narrow peaks and in dips. Those at the Fermi level are averaged over about 0.1 eV, so beside a steep edge they take in its tail.", "The rest of the states lies in shells that aren't named, such as most elements' outer s, or in no orbital, as between the atoms. Most metals' empty p shells aren't projected on, so their neighbours' counts and shares take in part of that weight.", "These states are calculated without spin–orbit coupling, which would split Pt 5d."], "values": {"filled_shells": {"Pt 5d": {"electrons_per_atom": 9.2, "centre_eV": -3.82, "lower_mark_eV": -5.2, "upper_mark_eV": -2.3}, "Ga 4s": {"electrons_per_atom": 1.4, "centre_eV": -6.49, "lower_mark_eV": -9.2, "upper_mark_eV": -1.7}, "Ga 4p": {"electrons_per_atom": 2.7, "centre_eV": -3.12, "lower_mark_eV": -6.9, "upper_mark_eV": -0.5}}, "states_at_the_fermi_level_per_eV_per_atom": 0.32, "mean_states_per_eV_per_atom_in_ranges_from_the_fermi_level": {"−1.5 to 0 eV": 0.38, "−0.3 to 0 eV": 0.33, "0 to 0.3 eV": 0.32, "0 to 1.5 eV": 0.3}, "shares_at_the_fermi_level_percent": {"Ga 4p": 62, "Pt 5d": 11, "Ga 4s": 8, "the rest": 20}, "states_at_the_fermi_level_per_eV_per_atom_of_its_element": {"Pt 5d": 0.17, "Ga 4s": 0.061, "Ga 4p": 0.49}}, "structure": {"cell": {"a": 9.684, "b": 4.047, "c": 10.249, "beta": 114.38}, "sites": [["Mg", "4i", 0.008, 0, 0.182], ["Mg", "4i", 0.1887, 0, 0.6206], ["Pt", "4i", 0.2917, 0, 0.1762], ["Ga", "4i", 0.35, 0, 0.9514], ["Ga", "4i", 0.4625, 0, 0.6036]], "relaxed_in": "r²SCAN", "starting_structure": "a calculated one from the Alexandria database"}, "ground_state": {"method": "r²SCAN", "program": "our DFT code", "energy_above_hull_meV_per_atom": 51, "magnetic_order": "none"}, "notes_on_the_results": {"notes": ["Within 1.5 eV of the Fermi level the density of states, per eV and atom and averaged over about 0.1 eV, is highest (0.46) at −0.75 eV. Within 1.5 eV of the Fermi level it is lowest (0.28) at +1.25 eV."]}, "run_times": {"this_property": ["Our DFT code, r²SCAN single point with density of states (10 atoms, 10×10×10 k-mesh, 18×18×18 k-mesh for the density of states): 2.3 min on 16 vCPUs (AMD EPYC)."]}}